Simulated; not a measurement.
{"material": "amorphous Lu₂Ti₂O₇ on GaN", "family": "amorphous insulators on GaN and silicon carbide", "design": {"channel": "GaN", "host": "Lu", "guest": "Ti", "share": 0.5, "nitrogen": 0}, "what": "one periodic stack of amorphous Lu₂Ti₂O₇ and GaN(0001), with two interfaces", "formula": "Ga120Lu20Ti20H18N120O79", "method": "Quenched from the melt with the learned potential PET-MAD, and partly relaxed in r²SCAN with the channel's inner planes held. The barriers use this stack's line-up, HSE06 edges for the channel, and dielectric-dependent PBE0 edges for the vibrating glass. The channel is two mirrored halves, whose backs are capped with hydrogen and face each other across a gap.", "check_against_measurements": {"summary": "Barriers for holes were compared with 18 photoemission values from three groups, mostly of simple oxides on GaN. A change of insulator within one group's values was 0.63 eV off, against 1.03 eV for predicting no change, but among the metal oxides alone it was hardly better than predicting no change. Barriers for electrons failed the same check (1.6 eV off, no better than no change), and oxynitrides, the interface's own dipole and the other properties are unchecked.", "properties": {"barrier for holes": {"bar": "missed, with an error in a change of 0.63 eV, where 0.5 was allowed and predicting no change gives 1.03", "least_change_taken_as_resolved": "0.65 eV"}}, "failed": {"barrier for electrons": "an error in a change of 1.63 eV, against a bar of 0.50 and 1.60 for predicting no change"}}, "known_limit": "Against 12 measured cases on GaN and SiC, ten of this method's conduction edges were within about 0.8 eV, as often high as low. MgO's was about 3 eV too low, and that of an oxide of Al and Ti 1.5 eV too high. So a change in the barrier for electrons between insulators was no better than predicting none.", "caveats": ["By our own rule, a cell is partly crystallised if its cations' strongest Bragg peak is over half a perfect crystal's. Glassy ones have 0.15 to 0.4 of it, and some lie between.", "The hybrid's gaps of these glasses can miss those of real films by about 2 eV either way. Silica's is 9.9 eV against a measured 8.9 (Afanas'ev and Stesmans, 2000), and MgO's barriers on GaN are 2.3 eV for holes and 0.1 for electrons, against a measured 1.2 and 2.8 (Supardan and colleagues, 2019)."], "against_photoemission": "This very pair wasn't compared. In the check's TiO₂ on GaN, the insulator's conduction edge over the channel's valence edge is 0.53 eV above one group's measured value, and the barrier for holes is 0.34 eV above one group's measured value. This design may miss by another amount.", "quench_ps": 13.8, "partly_crystallised": false, "strongest_bragg_peak_of_the_cations": 0.358, "barriers_ev": {"electrons": 1.47, "holes": 0.524}, "r2scan_gap_at_one_k_point_ev": 2.057, "largest_force_left_ev_angstrom": 0.199, "structure_from_learned_potential": {"lattice_angstrom": [[9.567, 5.524, 0.0], [-9.567, 5.524, 0.0], [0.0, 0.0, 44.764]], "sites_fractional": [["Ga", 0.0058, 0.5067, 0.6259], ["Ga", 0.1632, 0.8326, 0.6237], ["Ga", 0.0029, 0.0037, 0.6282], ["Ga", 0.1618, 0.3311, 0.6298], ["Ga", 0.3385, 0.6759, 0.626], ["Ga", 0.337, 0.179, 0.624], ["Ga", 0.5008, 0.5016, 0.6267], ["Ga", 0.6665, 0.8356, 0.627], ["Ga", 0.507, 0.0056, 0.6241], ["Ga", 0.6675, 0.3388, 0.6259], ["Ga", 0.8273, 0.6692, 0.6274], ["Ga", 0.8353, 0.1756, 0.6274], ["N", 0.1703, 0.671, 0.6107], ["N", 0.3349, 0.0051, 0.6135], ["N", 0.1655, 0.1702, 0.6123], ["N", 0.3305, 0.5009, 0.615], ["N", 0.505, 0.8393, 0.611], ["N", 0.5042, 0.3404, 0.6107], ["N", 0.6634, 0.6693, 0.6118], ["N", 0.8352, 0.0056, 0.6147], ["N", 0.6701, 0.1735, 0.6112], ["N", 0.8369, 0.5064, 0.6135], ["N", 0.9964, 0.8353, 0.6125], ["N", 0.0023, 0.338, 0.6127], ["Ga", 0.1672, 0.6667, 0.5679], ["Ga", 0.3337, 0.0007, 0.5686], ["Ga", 0.1655, 0.1671, 0.5688], ["Ga", 0.3323, 0.4993, 0.5698], ["Ga", 0.5009, 0.8337, 0.568], ["Ga", 0.5012, 0.3349, 0.5678], ["Ga", 0.6661, 0.6669, 0.5686], ["Ga", 0.8335, 0.0007, 0.5697], ["Ga", 0.6679, 0.1681, 0.5682], ["Ga", 0.8341, 0.5011, 0.5692], ["Ga", 0.9986, 0.8335, 0.5688], ["Ga", 0.0007, 0.3337, 0.5691], ["N", 0.0, 0.5, 0.5545], ["N", 0.1667, 0.8333, 0.5545], ["N", 0.0, 0.0, 0.5545], ["N", 0.1667, 0.3333, 0.5545], ["N", 0.3333, 0.6667, 0.5545], ["N", 0.3333, 0.1667, 0.5545], ["N", 0.5, 0.5, 0.5545], ["N", 0.6667, 0.8333, 0.5545], ["N", 0.5, 0.0, 0.5545], ["N", 0.6667, 0.3333, 0.5545], ["N", 0.8333, 0.6667, 0.5545], ["N", 0.8333, 0.1667, 0.5545], ["Ga", 0.0, 0.5, 0.5107], ["Ga", 0.1667, 0.8333, 0.5107], ["Ga", 0.0, 0.0, 0.5107], ["Ga", 0.1667, 0.3333, 0.5107], ["Ga", 0.3333, 0.6667, 0.5107], ["Ga", 0.3333, 0.1667, 0.5107], ["Ga", 0.5, 0.5, 0.5107], ["Ga", 0.6667, 0.8333, 0.5107], ["Ga", 0.5, 0.0, 0.5107], ["Ga", 0.6667, 0.3333, 0.5107], ["Ga", 0.8333, 0.6667, 0.5107], ["Ga", 0.8333, 0.1667, 0.5107], ["N", 0.1667, 0.6667, 0.4964], ["N", 0.3333, 1.0, 0.4964], ["N", 0.1667, 0.1667, 0.4964], ["N", 0.3333, 0.5, 0.4964], ["N", 0.5, 0.8333, 0.4964], ["N", 0.5, 0.3333, 0.4964], ["N", 0.6667, 0.6667, 0.4964], ["N", 0.8333, 1.0, 0.4964], ["N", 0.6667, 0.1667, 0.4964], ["N", 0.8333, 0.5, 0.4964], ["N", 0.0, 0.8333, 0.4964], ["N", 1.0, 0.3333, 0.4964], ["Ga", 0.1667, 0.6667, 0.4527], ["Ga", 0.3333, 1.0, 0.4527], ["Ga", 0.1667, 0.1667, 0.4527], ["Ga", 0.3333, 0.5, 0.4527], ["Ga", 0.5, 0.8333, 0.4527], ["Ga", 0.5, 0.3333, 0.4527], ["Ga", 0.6667, 0.6667, 0.4527], ["Ga", 0.8333, 1.0, 0.4527], ["Ga", 0.6667, 0.1667, 0.4527], ["Ga", 0.8333, 0.5, 0.4527], ["Ga", 0.0, 0.8333, 0.4527], ["Ga", 1.0, 0.3333, 0.4527], ["N", 0.0, 0.5, 0.4384], ["N", 0.1667, 0.8333, 0.4384], ["N", 0.0, 0.0, 0.4384], ["N", 0.1667, 0.3333, 0.4384], ["N", 0.3333, 0.6667, 0.4384], ["N", 0.3333, 0.1667, 0.4384], ["N", 0.5, 0.5, 0.4384], ["N", 0.6667, 0.8333, 0.4384], ["N", 0.5, 0.0, 0.4384], ["N", 0.6667, 0.3333, 0.4384], ["N", 0.8333, 0.6667, 0.4384], ["N", 0.8333, 0.1667, 0.4384], ["Ga", 0.0, 0.5, 0.3947], ["Ga", 0.1667, 0.8333, 0.3947], ["Ga", 0.0, 0.0, 0.3947], ["Ga", 0.1667, 0.3333, 0.3947], ["Ga", 0.3333, 0.6667, 0.3947], ["Ga", 0.3333, 0.1667, 0.3947], ["Ga", 0.5, 0.5, 0.3947], ["Ga", 0.6667, 0.8333, 0.3947], ["Ga", 0.5, 0.0, 0.3947], ["Ga", 0.6667, 0.3333, 0.3947], ["Ga", 0.8333, 0.6667, 0.3947], ["Ga", 0.8333, 0.1667, 0.3947], ["N", 0.1667, 0.6667, 0.3804], ["N", 0.3333, 1.0, 0.3804], ["N", 0.1667, 0.1667, 0.3804], ["N", 0.3333, 0.5, 0.3804], ["N", 0.5, 0.8333, 0.3804], ["N", 0.5, 0.3333, 0.3804], ["N", 0.6667, 0.6667, 0.3804], ["N", 0.8333, 1.0, 0.3804], ["N", 0.6667, 0.1667, 0.3804], ["N", 0.8333, 0.5, 0.3804], ["N", 0.0, 0.8333, 0.3804], ["N", 1.0, 0.3333, 0.3804], ["H", 0.3333, 1.0, 0.3576], ["H", 0.1667, 0.1667, 0.3576], ["H", 0.3333, 0.5, 0.3576], ["H", 0.5, 0.8333, 0.3576], ["H", 0.6667, 0.6667, 0.3576], ["H", 0.6667, 0.1667, 0.3576], ["H", 0.8333, 0.5, 0.3576], ["H", 0.0, 0.8333, 0.3576], ["H", 1.0, 0.3333, 0.3576], ["Ga", 0.9974, 0.4957, 0.001], ["Ga", 0.16, 0.8319, 0.9995], ["Ga", 0.9986, 0.9999, 0.9984], ["Ga", 0.1623, 0.3318, 0.9991], ["Ga", 0.3307, 0.6697, 0.0004], ["Ga", 0.332, 0.1703, 0.9975], ["Ga", 0.5, 0.5095, 0.9969], ["Ga", 0.67, 0.8335, 0.003], ["Ga", 0.5007, 0.0008, 0.0085], ["Ga", 0.6644, 0.3393, 0.0003], ["Ga", 0.8338, 0.6675, 0.0013], ["Ga", 0.8336, 0.1665, 0.0001], ["N", 0.1632, 0.667, 0.0138], ["N", 0.3326, 0.002, 0.0132], ["N", 0.1658, 0.1661, 0.0131], ["N", 0.3294, 0.5011, 0.013], ["N", 0.5007, 0.8339, 0.016], ["N", 0.4948, 0.3375, 0.0132], ["N", 0.6663, 0.665, 0.0152], ["N", 0.8351, 0.0022, 0.0149], ["N", 0.667, 0.1706, 0.014], ["N", 0.8338, 0.5004, 0.0152], ["N", 0.9987, 0.8365, 0.0152], ["N", 0.9984, 0.3311, 0.0154], ["Ga", 0.1659, 0.6666, 0.0578], ["Ga", 0.3309, 0.0006, 0.0584], ["Ga", 0.1663, 0.1664, 0.0572], ["Ga", 0.3331, 0.4993, 0.0572], ["Ga", 0.4999, 0.8315, 0.0597], ["Ga", 0.4987, 0.3343, 0.0571], ["Ga", 0.6663, 0.665, 0.0584], ["Ga", 0.8347, 0.0007, 0.0582], ["Ga", 0.6692, 0.1696, 0.0588], ["Ga", 0.8338, 0.5004, 0.0583], ["Ga", 0.9995, 0.8341, 0.0581], ["Ga", 0.0006, 0.3333, 0.0583], ["N", 0.0, 0.5, 0.0723], ["N", 0.1667, 0.8333, 0.0723], ["N", 0.0, 0.0, 0.0723], ["N", 0.1667, 0.3333, 0.0723], ["N", 0.3333, 0.6667, 0.0723], ["N", 0.3333, 0.1667, 0.0723], ["N", 0.5, 0.5, 0.0723], ["N", 0.6667, 0.8333, 0.0723], ["N", 0.5, 0.0, 0.0723], ["N", 0.6667, 0.3333, 0.0723], ["N", 0.8333, 0.6667, 0.0723], ["N", 0.8333, 0.1667, 0.0723], ["Ga", 0.0, 0.5, 0.116], ["Ga", 0.1667, 0.8333, 0.116], ["Ga", 0.0, 0.0, 0.116], ["Ga", 0.1667, 0.3333, 0.116], ["Ga", 0.3333, 0.6667, 0.116], ["Ga", 0.3333, 0.1667, 0.116], ["Ga", 0.5, 0.5, 0.116], ["Ga", 0.6667, 0.8333, 0.116], ["Ga", 0.5, 0.0, 0.116], ["Ga", 0.6667, 0.3333, 0.116], ["Ga", 0.8333, 0.6667, 0.116], ["Ga", 0.8333, 0.1667, 0.116], ["N", 0.1667, 0.6667, 0.1303], ["N", 0.3333, 1.0, 0.1303], ["N", 0.1667, 0.1667, 0.1303], ["N", 0.3333, 0.5, 0.1303], ["N", 0.5, 0.8333, 0.1303], ["N", 0.5, 0.3333, 0.1303], ["N", 0.6667, 0.6667, 0.1303], ["N", 0.8333, 1.0, 0.1303], ["N", 0.6667, 0.1667, 0.1303], ["N", 0.8333, 0.5, 0.1303], ["N", 0.0, 0.8333, 0.1303], ["N", 1.0, 0.3333, 0.1303], ["Ga", 0.1667, 0.6667, 0.1741], ["Ga", 0.3333, 1.0, 0.1741], ["Ga", 0.1667, 0.1667, 0.1741], ["Ga", 0.3333, 0.5, 0.1741], ["Ga", 0.5, 0.8333, 0.1741], ["Ga", 0.5, 0.3333, 0.1741], ["Ga", 0.6667, 0.6667, 0.1741], ["Ga", 0.8333, 1.0, 0.1741], ["Ga", 0.6667, 0.1667, 0.1741], ["Ga", 0.8333, 0.5, 0.1741], ["Ga", 0.0, 0.8333, 0.1741], ["Ga", 1.0, 0.3333, 0.1741], ["N", 0.0, 0.5, 0.1884], ["N", 0.1667, 0.8333, 0.1884], ["N", 0.0, 0.0, 0.1884], ["N", 0.1667, 0.3333, 0.1884], ["N", 0.3333, 0.6667, 0.1884], ["N", 0.3333, 0.1667, 0.1884], ["N", 0.5, 0.5, 0.1884], ["N", 0.6667, 0.8333, 0.1884], ["N", 0.5, 0.0, 0.1884], ["N", 0.6667, 0.3333, 0.1884], ["N", 0.8333, 0.6667, 0.1884], ["N", 0.8333, 0.1667, 0.1884], ["Ga", 0.0, 0.5, 0.2321], ["Ga", 0.1667, 0.8333, 0.2321], ["Ga", 0.0, 0.0, 0.2321], ["Ga", 0.1667, 0.3333, 0.2321], ["Ga", 0.3333, 0.6667, 0.2321], ["Ga", 0.3333, 0.1667, 0.2321], ["Ga", 0.5, 0.5, 0.2321], ["Ga", 0.6667, 0.8333, 0.2321], ["Ga", 0.5, 0.0, 0.2321], ["Ga", 0.6667, 0.3333, 0.2321], ["Ga", 0.8333, 0.6667, 0.2321], ["Ga", 0.8333, 0.1667, 0.2321], ["N", 0.1667, 0.6667, 0.2464], ["N", 0.3333, 1.0, 0.2464], ["N", 0.1667, 0.1667, 0.2464], ["N", 0.3333, 0.5, 0.2464], ["N", 0.5, 0.8333, 0.2464], ["N", 0.5, 0.3333, 0.2464], ["N", 0.6667, 0.6667, 0.2464], ["N", 0.8333, 1.0, 0.2464], ["N", 0.6667, 0.1667, 0.2464], ["N", 0.8333, 0.5, 0.2464], ["N", 0.0, 0.8333, 0.2464], ["N", 1.0, 0.3333, 0.2464], ["H", 0.3333, 1.0, 0.2692], ["H", 0.1667, 0.1667, 0.2692], ["H", 0.3333, 0.5, 0.2692], ["H", 0.5, 0.8333, 0.2692], ["H", 0.6667, 0.6667, 0.2692], ["H", 0.6667, 0.1667, 0.2692], ["H", 0.8333, 0.5, 0.2692], ["H", 0.0, 0.8333, 0.2692], ["H", 1.0, 0.3333, 0.2692], ["O", 0.1551, 0.8233, 0.6656], ["Ti", 0.6751, 0.2019, 0.6883], ["O", 0.1084, 0.5902, 0.8069], ["O", 0.9893, 0.9892, 0.9565], ["O", 0.3338, 0.6836, 0.7641], ["O", 0.0063, 0.4654, 0.752], ["O", 0.0706, 0.6902, 0.7158], ["O", 0.0547, 0.5327, 0.6663], ["O", 0.1163, 0.2864, 0.6704], ["O", 0.4311, 0.2461, 0.7702], ["O", 0.879, 0.0763, 0.8398], ["O", 0.2965, 0.8283, 0.8997], ["O", 0.1932, 0.1991, 0.8708], ["Lu", 0.1613, 0.1597, 0.9238], ["O", 0.8463, 0.9096, 0.7874], ["Ti", 0.9827, 0.3096, 0.937], ["O", 0.1598, 0.1012, 0.7818], ["O", 0.8268, 0.2144, 0.6678], ["Lu", 0.1374, 0.6933, 0.7625], ["O", 0.3564, 0.7351, 0.6652], ["O", 0.5026, 0.5448, 0.9563], ["Ti", 0.5051, 0.7344, 0.9396], ["O", 0.4812, 0.7444, 0.8303], ["O", 0.1004, 0.4338, 0.906], ["Ti", 0.1892, 0.6878, 0.6879], ["Ti", 0.3637, 0.5668, 0.7357], ["Lu", 0.9698, 0.8117, 0.6971], ["O", 0.9705, 0.6863, 0.9087], ["O", 0.6358, 0.8137, 0.6685], ["O", 0.8641, 0.6735, 0.9608], ["O", 0.2277, 0.5497, 0.7112], ["Lu", 0.7964, 0.9808, 0.9293], ["Lu", 0.4843, 0.0765, 0.7534], ["O", 0.2536, 0.4055, 0.7602], ["Lu", 0.7718, 0.6892, 0.767], ["O", 0.7358, 0.4909, 0.7487], ["O", 0.6539, 0.2322, 0.7801], ["Ti", 0.8063, 0.3859, 0.7574], ["O", 0.6814, 0.459, 0.9019], ["Lu", 0.1312, 0.8192, 0.8734], ["O", 0.1264, 0.3036, 0.9581], ["Ti", 0.4851, 0.7847, 0.7903], ["O", 0.4954, 0.5006, 0.7213], ["Lu", 0.5963, 0.3655, 0.8072], ["O", 0.5237, 0.5059, 0.8582], ["O", 0.6406, 0.0235, 0.7185], ["Ti", 0.571, 0.6237, 0.8266], ["Lu", 0.7778, 0.6506, 0.8785], ["O", 0.1549, 0.8523, 0.9594], ["Ti", 0.3064, 0.2965, 0.7821], ["O", 0.9425, 0.6379, 0.8537], ["Ti", 0.9474, 0.5123, 0.8286], ["O", 0.5798, 0.9064, 0.9186], ["O", 0.9732, 0.1612, 0.9092], ["Ti", 0.6572, 0.2383, 0.8836], ["O", 0.4392, 0.6652, 0.9004], ["O", 0.989, 0.1962, 0.7214], ["O", 0.8837, 0.202, 0.7801], ["O", 0.8407, 0.8244, 0.9101], ["Lu", 0.002, 0.374, 0.7019], ["O", 0.8159, 0.3026, 0.9076], ["O", 0.4955, 0.1728, 0.9062], ["O", 0.5135, 0.4918, 0.668], ["Ti", 0.6296, 0.6617, 0.6924], ["Lu", 0.3319, 0.9814, 0.9303], ["O", 0.3933, 0.2188, 0.8307], ["Lu", 0.4624, 0.861, 0.8718], ["O", 0.79, 0.3014, 0.7193], ["O", 0.3616, 0.719, 0.9606], ["O", 0.0513, 0.9232, 0.8377], ["O", 0.6527, 0.3287, 0.667], ["O", 0.7388, 0.7809, 0.8466], ["Lu", 0.0335, 0.2568, 0.8651], ["O", 0.1872, 0.9876, 0.7165], ["O", 0.67, 0.8277, 0.9625], ["Ti", 0.1104, 0.9651, 0.7542], ["O", 0.5778, 0.7006, 0.7795], ["Lu", 0.2544, 0.0114, 0.8165], ["O", 0.5159, 0.7297, 0.7168], ["O", 0.1832, 0.291, 0.8166], ["O", 0.2762, 0.936, 0.7721], ["O", 0.1505, 0.9673, 0.9092], ["Ti", 0.4461, 0.3321, 0.6979], ["Lu", 0.5075, 0.3657, 0.932], ["Ti", 0.0974, 0.1493, 0.6987], ["O", 0.7639, 0.7356, 0.7202], ["O", 0.4954, 0.1898, 0.7117], ["Lu", 0.744, 0.1611, 0.8189], ["O", 0.8394, 0.4681, 0.7969], ["Lu", 0.8432, 0.491, 0.933], ["O", 0.3479, 0.2023, 0.665], ["Ti", 0.9821, 0.8212, 0.9353], ["O", 0.9997, 0.7831, 0.7666], ["O", 0.9822, 0.4529, 0.9604], ["Ti", 0.2851, 0.4939, 0.8981], ["Ti", 0.3256, 0.3325, 0.8465], ["O", 0.3299, 0.3685, 0.912], ["O", 0.6983, 0.3239, 0.8451], ["O", 0.9737, 0.9765, 0.7309], ["Ti", 0.5171, 0.8712, 0.6946], ["O", 0.3078, 0.8916, 0.843], ["O", 0.6633, 0.3654, 0.9606], ["Ti", 0.8903, 0.9271, 0.8269], ["O", 0.0208, 0.0004, 0.6697], ["O", 0.9519, 0.3459, 0.834], ["Lu", 0.3318, 0.016, 0.6836], ["O", 0.7997, 0.6831, 0.6676], ["O", 0.2537, 0.4599, 0.8594], ["Lu", 0.0775, 0.3816, 0.7902], ["O", 0.4369, 0.4466, 0.806], ["O", 0.7051, 0.592, 0.81], ["O", 0.2768, 0.2601, 0.7146], ["O", 0.8343, 0.1572, 0.9591], ["O", 0.3328, 0.1713, 0.9557], ["O", 0.6292, 0.0765, 0.864], ["Lu", 0.8217, 0.0375, 0.7503], ["O", 0.5867, 0.9707, 0.7832], ["O", 0.5289, 0.0257, 0.6662], ["O", 0.3587, 0.8641, 0.7116]]}, "structure_after_r2scan": {"lattice_angstrom": [[9.567, 5.524, 0.0], [-9.567, 5.524, 0.0], [0.0, 0.0, 44.764]], "sites_fractional": [["Ga", 0.0029, 0.5008, 0.6252], ["Ga", 0.1633, 0.8302, 0.6247], ["Ga", 0.0032, 0.9988, 0.6287], ["Ga", 0.1597, 0.3273, 0.6287], ["Ga", 0.3361, 0.6707, 0.6253], ["Ga", 0.3354, 0.17, 0.6235], ["Ga", 0.4989, 0.4966, 0.6258], ["Ga", 0.664, 0.8307, 0.6277], ["Ga", 0.4999, 0.0003, 0.6259], ["Ga", 0.6627, 0.333, 0.6278], ["Ga", 0.8252, 0.6653, 0.6269], ["Ga", 0.8315, 0.171, 0.6282], ["N", 0.168, 0.6676, 0.6108], ["N", 0.3317, 0.9983, 0.6122], ["N", 0.1646, 0.1656, 0.6123], ["N", 0.3287, 0.4965, 0.6142], ["N", 0.5034, 0.8368, 0.6115], ["N", 0.5022, 0.3351, 0.6106], ["N", 0.6611, 0.666, 0.6115], ["N", 0.8343, 0.0015, 0.6155], ["N", 0.6652, 0.1681, 0.6123], ["N", 0.8323, 0.4999, 0.6138], ["N", 0.9959, 0.8311, 0.6126], ["N", 0.9983, 0.3316, 0.6123], ["Ga", 0.1669, 0.6668, 0.568], ["Ga", 0.3335, 0.9995, 0.5685], ["Ga", 0.1655, 0.1666, 0.5689], ["Ga", 0.3322, 0.4988, 0.5695], ["Ga", 0.5011, 0.8342, 0.5685], ["Ga", 0.5012, 0.3341, 0.568], ["Ga", 0.6659, 0.6669, 0.5686], ["Ga", 0.8335, 0.0004, 0.5702], ["Ga", 0.6668, 0.1673, 0.569], ["Ga", 0.8328, 0.4999, 0.5695], ["Ga", 0.999, 0.8333, 0.569], ["Ga", 0.9998, 0.3326, 0.5689], ["N", 0.0, 0.5, 0.5545], ["N", 0.1667, 0.8333, 0.5545], ["N", 0.0, 0.0, 0.5545], ["N", 0.1667, 0.3333, 0.5545], ["N", 0.3333, 0.6667, 0.5545], ["N", 0.3333, 0.1667, 0.5545], ["N", 0.5, 0.5, 0.5545], ["N", 0.6667, 0.8333, 0.5545], ["N", 0.5, 0.0, 0.5545], ["N", 0.6667, 0.3333, 0.5545], ["N", 0.8333, 0.6667, 0.5545], ["N", 0.8333, 0.1667, 0.5545], ["Ga", 0.0, 0.5, 0.5107], ["Ga", 0.1667, 0.8333, 0.5107], ["Ga", 0.0, 0.0, 0.5107], ["Ga", 0.1667, 0.3333, 0.5107], ["Ga", 0.3333, 0.6667, 0.5107], ["Ga", 0.3333, 0.1667, 0.5107], ["Ga", 0.5, 0.5, 0.5107], ["Ga", 0.6667, 0.8333, 0.5107], ["Ga", 0.5, 0.0, 0.5107], ["Ga", 0.6667, 0.3333, 0.5107], ["Ga", 0.8333, 0.6667, 0.5107], ["Ga", 0.8333, 0.1667, 0.5107], ["N", 0.1667, 0.6667, 0.4964], ["N", 0.3333, 1.0, 0.4964], ["N", 0.1667, 0.1667, 0.4964], ["N", 0.3333, 0.5, 0.4964], ["N", 0.5, 0.8333, 0.4964], ["N", 0.5, 0.3333, 0.4964], ["N", 0.6667, 0.6667, 0.4964], ["N", 0.8333, 1.0, 0.4964], ["N", 0.6667, 0.1667, 0.4964], ["N", 0.8333, 0.5, 0.4964], ["N", 0.0, 0.8333, 0.4964], ["N", 1.0, 0.3333, 0.4964], ["Ga", 0.1667, 0.6667, 0.4527], ["Ga", 0.3333, 1.0, 0.4527], ["Ga", 0.1667, 0.1667, 0.4527], ["Ga", 0.3333, 0.5, 0.4527], ["Ga", 0.5, 0.8333, 0.4527], ["Ga", 0.5, 0.3333, 0.4527], ["Ga", 0.6667, 0.6667, 0.4527], ["Ga", 0.8333, 1.0, 0.4527], ["Ga", 0.6667, 0.1667, 0.4527], ["Ga", 0.8333, 0.5, 0.4527], ["Ga", 0.0, 0.8333, 0.4527], ["Ga", 1.0, 0.3333, 0.4527], ["N", 0.0, 0.5, 0.4384], ["N", 0.1667, 0.8333, 0.4384], ["N", 0.0, 0.0, 0.4384], ["N", 0.1667, 0.3333, 0.4384], ["N", 0.3333, 0.6667, 0.4384], ["N", 0.3333, 0.1667, 0.4384], ["N", 0.5, 0.5, 0.4384], ["N", 0.6667, 0.8333, 0.4384], ["N", 0.5, 0.0, 0.4384], ["N", 0.6667, 0.3333, 0.4384], ["N", 0.8333, 0.6667, 0.4384], ["N", 0.8333, 0.1667, 0.4384], ["Ga", 0.0, 0.5, 0.3947], ["Ga", 0.1667, 0.8333, 0.3947], ["Ga", 0.0, 0.0, 0.3947], ["Ga", 0.1667, 0.3333, 0.3947], ["Ga", 0.3333, 0.6667, 0.3947], ["Ga", 0.3333, 0.1667, 0.3947], ["Ga", 0.5, 0.5, 0.3947], ["Ga", 0.6667, 0.8333, 0.3947], ["Ga", 0.5, 0.0, 0.3947], ["Ga", 0.6667, 0.3333, 0.3947], ["Ga", 0.8333, 0.6667, 0.3947], ["Ga", 0.8333, 0.1667, 0.3947], ["N", 0.1667, 0.6667, 0.3804], ["N", 0.3333, 1.0, 0.3804], ["N", 0.1667, 0.1667, 0.3804], ["N", 0.3333, 0.5, 0.3804], ["N", 0.5, 0.8333, 0.3804], ["N", 0.5, 0.3333, 0.3804], ["N", 0.6667, 0.6667, 0.3804], ["N", 0.8333, 1.0, 0.3804], ["N", 0.6667, 0.1667, 0.3804], ["N", 0.8333, 0.5, 0.3804], ["N", 0.0, 0.8333, 0.3804], ["N", 1.0, 0.3333, 0.3804], ["H", 0.3333, 1.0, 0.3576], ["H", 0.1667, 0.1667, 0.3576], ["H", 0.3333, 0.5, 0.3576], ["H", 0.5, 0.8333, 0.3576], ["H", 0.6667, 0.6667, 0.3576], ["H", 0.6667, 0.1667, 0.3576], ["H", 0.8333, 0.5, 0.3576], ["H", 0.0, 0.8333, 0.3576], ["H", 1.0, 0.3333, 0.3576], ["Ga", 0.0, 0.4946, 0.0005], ["Ga", 0.1621, 0.8312, 0.9996], ["Ga", 0.0009, 0.999, 0.9981], ["Ga", 0.1642, 0.3303, 0.9986], ["Ga", 0.3334, 0.6693, 0.0001], ["Ga", 0.3347, 0.1701, 0.9975], ["Ga", 0.5022, 0.5085, 0.9968], ["Ga", 0.6722, 0.8327, 0.0029], ["Ga", 0.5029, 0.9999, 0.0086], ["Ga", 0.6672, 0.3395, 0.0001], ["Ga", 0.8367, 0.6671, 0.0009], ["Ga", 0.836, 0.1659, 0.9996], ["N", 0.1658, 0.6662, 0.0138], ["N", 0.3347, 0.0015, 0.0135], ["N", 0.1678, 0.1652, 0.0132], ["N", 0.3314, 0.5004, 0.0129], ["N", 0.5031, 0.8332, 0.0161], ["N", 0.4976, 0.3373, 0.0133], ["N", 0.6688, 0.6641, 0.0151], ["N", 0.8373, 0.0016, 0.0148], ["N", 0.6694, 0.1703, 0.0139], ["N", 0.837, 0.5003, 0.0151], ["N", 0.0009, 0.836, 0.0151], ["N", 0.0005, 0.3301, 0.0152], ["Ga", 0.1661, 0.6663, 0.0576], ["Ga", 0.3311, 0.0007, 0.0582], ["Ga", 0.1664, 0.1663, 0.0569], ["Ga", 0.333, 0.4991, 0.0569], ["Ga", 0.5002, 0.8314, 0.0595], ["Ga", 0.499, 0.3344, 0.0569], ["Ga", 0.6666, 0.6648, 0.0581], ["Ga", 0.8352, 0.0008, 0.0579], ["Ga", 0.6697, 0.1698, 0.0585], ["Ga", 0.8343, 0.5006, 0.0581], ["Ga", 0.9995, 0.8341, 0.0579], ["Ga", 0.0008, 0.3331, 0.058], ["N", 0.0, 0.5, 0.0723], ["N", 0.1667, 0.8333, 0.0723], ["N", 0.0, 0.0, 0.0723], ["N", 0.1667, 0.3333, 0.0723], ["N", 0.3333, 0.6667, 0.0723], ["N", 0.3333, 0.1667, 0.0723], ["N", 0.5, 0.5, 0.0723], ["N", 0.6667, 0.8333, 0.0723], ["N", 0.5, 0.0, 0.0723], ["N", 0.6667, 0.3333, 0.0723], ["N", 0.8333, 0.6667, 0.0723], ["N", 0.8333, 0.1667, 0.0723], ["Ga", 0.0, 0.5, 0.116], ["Ga", 0.1667, 0.8333, 0.116], ["Ga", 0.0, 0.0, 0.116], ["Ga", 0.1667, 0.3333, 0.116], ["Ga", 0.3333, 0.6667, 0.116], ["Ga", 0.3333, 0.1667, 0.116], ["Ga", 0.5, 0.5, 0.116], ["Ga", 0.6667, 0.8333, 0.116], ["Ga", 0.5, 0.0, 0.116], ["Ga", 0.6667, 0.3333, 0.116], ["Ga", 0.8333, 0.6667, 0.116], ["Ga", 0.8333, 0.1667, 0.116], ["N", 0.1667, 0.6667, 0.1303], ["N", 0.3333, 1.0, 0.1303], ["N", 0.1667, 0.1667, 0.1303], ["N", 0.3333, 0.5, 0.1303], ["N", 0.5, 0.8333, 0.1303], ["N", 0.5, 0.3333, 0.1303], ["N", 0.6667, 0.6667, 0.1303], ["N", 0.8333, 1.0, 0.1303], ["N", 0.6667, 0.1667, 0.1303], ["N", 0.8333, 0.5, 0.1303], ["N", 0.0, 0.8333, 0.1303], ["N", 1.0, 0.3333, 0.1303], ["Ga", 0.1667, 0.6667, 0.1741], ["Ga", 0.3333, 1.0, 0.1741], ["Ga", 0.1667, 0.1667, 0.1741], ["Ga", 0.3333, 0.5, 0.1741], ["Ga", 0.5, 0.8333, 0.1741], ["Ga", 0.5, 0.3333, 0.1741], ["Ga", 0.6667, 0.6667, 0.1741], ["Ga", 0.8333, 1.0, 0.1741], ["Ga", 0.6667, 0.1667, 0.1741], ["Ga", 0.8333, 0.5, 0.1741], ["Ga", 0.0, 0.8333, 0.1741], ["Ga", 1.0, 0.3333, 0.1741], ["N", 0.0, 0.5, 0.1884], ["N", 0.1667, 0.8333, 0.1884], ["N", 0.0, 0.0, 0.1884], ["N", 0.1667, 0.3333, 0.1884], ["N", 0.3333, 0.6667, 0.1884], ["N", 0.3333, 0.1667, 0.1884], ["N", 0.5, 0.5, 0.1884], ["N", 0.6667, 0.8333, 0.1884], ["N", 0.5, 0.0, 0.1884], ["N", 0.6667, 0.3333, 0.1884], ["N", 0.8333, 0.6667, 0.1884], ["N", 0.8333, 0.1667, 0.1884], ["Ga", 0.0, 0.5, 0.2321], ["Ga", 0.1667, 0.8333, 0.2321], ["Ga", 0.0, 0.0, 0.2321], ["Ga", 0.1667, 0.3333, 0.2321], ["Ga", 0.3333, 0.6667, 0.2321], ["Ga", 0.3333, 0.1667, 0.2321], ["Ga", 0.5, 0.5, 0.2321], ["Ga", 0.6667, 0.8333, 0.2321], ["Ga", 0.5, 0.0, 0.2321], ["Ga", 0.6667, 0.3333, 0.2321], ["Ga", 0.8333, 0.6667, 0.2321], ["Ga", 0.8333, 0.1667, 0.2321], ["N", 0.1667, 0.6667, 0.2464], ["N", 0.3333, 1.0, 0.2464], ["N", 0.1667, 0.1667, 0.2464], ["N", 0.3333, 0.5, 0.2464], ["N", 0.5, 0.8333, 0.2464], ["N", 0.5, 0.3333, 0.2464], ["N", 0.6667, 0.6667, 0.2464], ["N", 0.8333, 1.0, 0.2464], ["N", 0.6667, 0.1667, 0.2464], ["N", 0.8333, 0.5, 0.2464], ["N", 0.0, 0.8333, 0.2464], ["N", 1.0, 0.3333, 0.2464], ["H", 0.3333, 1.0, 0.2692], ["H", 0.1667, 0.1667, 0.2692], ["H", 0.3333, 0.5, 0.2692], ["H", 0.5, 0.8333, 0.2692], ["H", 0.6667, 0.6667, 0.2692], ["H", 0.6667, 0.1667, 0.2692], ["H", 0.8333, 0.5, 0.2692], ["H", 0.0, 0.8333, 0.2692], ["H", 1.0, 0.3333, 0.2692], ["O", 0.1553, 0.8185, 0.6665], ["Ti", 0.6608, 0.1827, 0.6899], ["O", 0.1248, 0.596, 0.8037], ["O", 0.9934, 0.9871, 0.9565], ["O", 0.3322, 0.6493, 0.7641], ["O", 0.0042, 0.4577, 0.7519], ["O", 0.0483, 0.6549, 0.7133], ["O", 0.0494, 0.518, 0.665], ["O", 0.1146, 0.2815, 0.6691], ["O", 0.423, 0.2012, 0.7765], ["O", 0.8966, 0.0741, 0.8382], ["O", 0.3023, 0.8225, 0.901], ["O", 0.1977, 0.1926, 0.8713], ["Lu", 0.1676, 0.1592, 0.9241], ["O", 0.8719, 0.9051, 0.7839], ["Ti", 0.9874, 0.309, 0.9363], ["O", 0.1627, 0.0773, 0.7822], ["O", 0.8149, 0.204, 0.6685], ["Lu", 0.1585, 0.7078, 0.758], ["O", 0.3514, 0.7177, 0.6649], ["O", 0.5055, 0.542, 0.9562], ["Ti", 0.5104, 0.7297, 0.9395], ["O", 0.4841, 0.7414, 0.8297], ["O", 0.1118, 0.4296, 0.906], ["Ti", 0.1821, 0.6741, 0.6867], ["Ti", 0.3522, 0.5413, 0.7343], ["Lu", 0.958, 0.7901, 0.6982], ["O", 0.9785, 0.687, 0.9083], ["O", 0.6317, 0.805, 0.669], ["O", 0.8717, 0.6734, 0.9608], ["O", 0.2176, 0.5308, 0.7104], ["Lu", 0.802, 0.9778, 0.9293], ["Lu", 0.499, 0.0629, 0.7562], ["O", 0.2492, 0.3735, 0.7575], ["Lu", 0.7613, 0.6605, 0.7689], ["O", 0.7054, 0.451, 0.757], ["O", 0.6609, 0.2118, 0.784], ["Ti", 0.8084, 0.3688, 0.7608], ["O", 0.6899, 0.4664, 0.902], ["Lu", 0.1432, 0.8236, 0.8737], ["O", 0.1306, 0.2998, 0.958], ["Ti", 0.4839, 0.7778, 0.7897], ["O", 0.4764, 0.4669, 0.7194], ["Lu", 0.6027, 0.3527, 0.8081], ["O", 0.5193, 0.5001, 0.8576], ["O", 0.6273, 0.006, 0.7178], ["Ti", 0.5747, 0.618, 0.826], ["Lu", 0.7913, 0.6514, 0.8767], ["O", 0.1606, 0.8515, 0.9597], ["Ti", 0.3086, 0.2786, 0.7827], ["O", 0.9605, 0.6389, 0.8535], ["Ti", 0.9761, 0.5213, 0.8277], ["O", 0.5858, 0.9023, 0.9187], ["O", 0.9772, 0.1574, 0.9091], ["Ti", 0.6659, 0.2271, 0.8845], ["O", 0.4481, 0.6634, 0.8997], ["O", 0.9816, 0.1928, 0.7208], ["O", 0.8956, 0.204, 0.7802], ["O", 0.8476, 0.8229, 0.9094], ["Lu", 0.9882, 0.3719, 0.7035], ["O", 0.8273, 0.3046, 0.9084], ["O", 0.506, 0.1692, 0.9073], ["O", 0.5108, 0.4805, 0.6668], ["Ti", 0.6211, 0.6437, 0.6922], ["Lu", 0.3393, 0.9767, 0.9311], ["O", 0.4036, 0.2113, 0.8345], ["Lu", 0.4702, 0.8567, 0.8725], ["O", 0.7749, 0.2829, 0.7218], ["O", 0.3691, 0.7201, 0.9606], ["O", 0.065, 0.9208, 0.8367], ["O", 0.6389, 0.316, 0.6691], ["O", 0.7503, 0.7822, 0.8444], ["Lu", 0.0434, 0.2518, 0.8653], ["O", 0.1626, 0.9218, 0.7292], ["O", 0.675, 0.8248, 0.9626], ["Ti", 0.0506, 0.9366, 0.7583], ["O", 0.5837, 0.6924, 0.7819], ["Lu", 0.2795, 0.0078, 0.8144], ["O", 0.5082, 0.7066, 0.7158], ["O", 0.1929, 0.2791, 0.815], ["O", 0.3311, 0.8985, 0.7795], ["O", 0.1581, 0.9664, 0.9099], ["Ti", 0.4487, 0.3129, 0.6954], ["Lu", 0.5153, 0.3642, 0.9311], ["Ti", 0.0856, 0.1465, 0.6968], ["O", 0.7508, 0.6908, 0.7208], ["O", 0.4904, 0.1732, 0.714], ["Lu", 0.7653, 0.1665, 0.8213], ["O", 0.8468, 0.4503, 0.7999], ["Lu", 0.8509, 0.4936, 0.9328], ["O", 0.3545, 0.1823, 0.6637], ["Ti", 0.9886, 0.8213, 0.9348], ["O", 0.9889, 0.7527, 0.7694], ["O", 0.989, 0.4531, 0.9601], ["Ti", 0.2948, 0.4913, 0.8964], ["Ti", 0.3332, 0.3226, 0.8469], ["O", 0.3383, 0.3668, 0.9113], ["O", 0.6984, 0.3072, 0.8469], ["O", 0.9516, 0.9587, 0.7272], ["Ti", 0.5039, 0.8507, 0.694], ["O", 0.3241, 0.897, 0.8457], ["O", 0.6699, 0.3675, 0.9605], ["Ti", 0.9066, 0.9244, 0.8257], ["O", 0.029, 0.9915, 0.6702], ["O", 0.9724, 0.3508, 0.8341], ["Lu", 0.3035, 0.0049, 0.693], ["O", 0.7955, 0.6778, 0.6666], ["O", 0.2557, 0.4503, 0.8579], ["Lu", 0.0933, 0.3843, 0.7886], ["O", 0.4463, 0.4337, 0.8038], ["O", 0.7125, 0.5803, 0.8135], ["O", 0.2628, 0.2018, 0.7115], ["O", 0.8381, 0.1551, 0.9589], ["O", 0.3392, 0.1712, 0.9559], ["O", 0.6501, 0.0691, 0.866], ["Lu", 0.8141, 0.0332, 0.7507], ["O", 0.6147, 0.9559, 0.7797], ["O", 0.5082, 0.0095, 0.668], ["O", 0.3396, 0.8329, 0.7127]]}, "definitions": "The barrier for holes is the channel's valence edge less the insulator's, and that for electrons is the insulator's conduction edge less the channel's. By our own rule, the glass's valence edge passes over one filled level for every 20 anions, which in oxides usually puts it 0.2 to 0.7 eV under the highest, and with nitrogen can put it further. Its conduction edge passes over up to as many empty levels that are spread over fewer than ten atoms.", "run_times": ["r²SCAN and HSE06 on the channel's crystal (4 atoms): 11 s on 16 vCPUs (Intel Xeon).", "melt, quench and vibrations of the glass with PET-MAD, 6 runs (99 atoms): 844 to 4,492 s each on 4 vCPUs (AMD EPYC, Intel Xeon).", "r²SCAN relaxation of the glass in the DFT code, 6 runs (99 atoms): 146 to 550 s each on 16 vCPUs (AMD EPYC, Intel Xeon).", "levels of the glass in the DFT code, once with HSE06 and twice with dielectric-dependent PBE0, 6 runs (99 atoms): 419 to 1,345 s each on 16 vCPUs (AMD EPYC, Intel Xeon).", "melt and quench of the insulator on the channel with PET-MAD, 10 runs (287 atoms): 708 to 1,619 s each on 16 vCPUs (AMD EPYC, Intel Xeon).", "r²SCAN relaxation of the stack in the DFT code, 10 runs (377 atoms): 442 to 750 s each on 16 vCPUs (AMD EPYC, Intel Xeon)."]}